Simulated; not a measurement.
{"formula": "Co7Ge4", "space_group": "P-6m2", "property": "surface energy and work function", "of": {"face": "(1 0 -1 1)", "terminations": ["Co, with Ge at 0.16 Å and 2 Co at 0.74 Å beneath it as cut", "Ge, with Co at 0.66 Å beneath it as cut"]}, "method": {"name": "r²SCAN on a slab", "program": "dft", "known_error": "In our r²SCAN tests on four faces of Fe and Ni, work functions were 0.25 to 1.0 eV too low, and Fe's mean surface energy matched measurement; other magnets' are untested."}, "notes": ["The slab was started in the crystal's magnetic order, and no other was tried at the face.", "The surface stress is rough: in our test on one face of a metal, it went from 0.8 to 1.9 N/m with the mesh and the thickness.", "The moments are sizes, for each element's outermost atoms, however deep those lie. Each is within a sphere whose radius is about 0.4 of its atom's shortest bond, so a change in that bond at the face changes the value by that alone.", "The cut breaks 36.2 Co–Ge (2.28 to 2.70 Å) and 19.3 Co–Co (2.51 to 2.66 Å) bonds per nm², for the two new faces together.", "The slab's two sides differ, so its energy and stress are their means, and any pair of numbers is in the order of the terminations.", "The slab is bare and stoichiometric. A learned potential (PET-OMat) chose its cut and starting positions, from which r²SCAN relaxed it, with its middle held. A reconstruction may have been missed, and no other thickness was tried.", "The remaining notes are on the crystal's structure and ground state.", "r²SCAN puts the magnetic metals Cr, Fe and Co too low in energy beside many of their compounds, so one that has been made can seem unstable, most of all where that element is among its competing phases.", "r²SCAN can give a metal moments that are too large, or that the real one lacks, and can choose the wrong order."], "caution": "The crystal's structure or ground state is in some doubt; see the notes after the results.", "values": {"mean_surface_energy_J_per_m2": 1.6, "work_function_eV": [4.62, 4.75], "mean_tensile_surface_stress_averaged_over_directions_N_per_m": 0.9, "outer_atoms_move_out_from_slab_middle_A": [{"Co": -0.58}, {"Ge": 0.01}], "moment_within_spheres_of_topmost_atoms_μB": [{"Co": 1.84}, {"Co": 1.56}], "their_moment_within_spheres_in_the_crystal_μB": [{"Co": 1.87}, {"Co": 1.36}]}, "structure": {"cell": {"a": 3.963, "c": 9.906}, "sites": [["Co", "1a", 0, 0, 0], ["Co", "2h", "1/3", "2/3", 0.1284], ["Co", "2h", "1/3", "2/3", 0.3818], ["Co", "2i", "2/3", "1/3", 0.2651], ["Ge", "1e", "2/3", "1/3", 0], ["Ge", "1f", "2/3", "1/3", 0.5], ["Ge", "2g", 0, 0, 0.242]], "relaxed_in": "r²SCAN", "starting_structure": "a calculated one from the Alexandria database", "slab": {"atoms": 88, "thickness_A": 13.0, "surface_cell": {"a": 7.89, "b": 10.68, "gamma": 79.1}}}, "ground_state": {"method": "r²SCAN", "program": "dft", "energy_above_hull_meV_per_atom": 115, "magnetic_order": "antiferromagnetic", "kind_of_order_is_decided_in_this_method": false}, "notes_on_the_results": {"notes": ["Another cut of this face gives 1.62 J/m², as the mean of its two sides.", "The remaining notes are on the crystal's structure and ground state.", "The magnetic order is undecided, since the lowest states are too close to rank with confidence.", "In its magnetic order, a distortion strains the crystal by up to 0.8% and shifts atoms by up to 0.03 Å, which is averaged out in the structure that is given."]}, "run_times": {"this_property": ["The learned potential PET-OMat, first guess at the structure, which DFT may not use (22 atoms): 9 s on 4 vCPUs (Intel Xeon).", "The learned potential PET-OMat, screening and relaxations of candidate slabs, 4 runs (at most 96 atoms): from 80 s (1 face) to 7.4 min (8 faces) on 16 vCPUs (AMD EPYC), summing to 15 min.", "r²SCAN relaxation in a fixed cell, 6 runs (spin-polarised, cell with vacuum): from 4.4 min (44 atoms, 60 k-points, 5 steps) to 77 min (88 atoms, 20 k-points, 21 steps) on 16 vCPUs, summing to 3.4 h.", "r²SCAN single point, 11 runs (spin-polarised): from 2.2 min (22 atoms, 840 k-points) to 28 min (88 atoms, 42 k-points, cell with vacuum) on 16 vCPUs, summing to 1.9 h.", "Together these used 89 vCPU-hours.", "These runs were for 6 cuts of its faces together."]}}